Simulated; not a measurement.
{"property": "hyperfine couplings of a paramagnetic defect, as ESR and ENDOR would see them", "host": "α-Al₂O₃", "formula": "Al2O3", "defect": "an interstitial N", "symbol": "N_i", "charge": 0, "spin_S": "1/2", "method": "Every coupling is calculated by DFT, and not measured, in the plane-wave PAW program VASP 6.6.1 (a patched build), with the tensors as in Szász, Hornos, Marsman and Gali (Phys. Rev. B 88, 075202). Each is under its method's name: the screened hybrid HSE06; DD-PBE0, an unscreened hybrid with a share of 1/ε∞ = 0.322 of exact exchange (with ε∞ from r²SCAN in our DFT code); the meta-GGA r²SCAN; or the GGA PBEsol. With less exact exchange a trapped carrier tends to spread further. The cell has 190 sites, on r²SCAN's lattice from our DFT code, with the Γ point alone, a cutoff of 400 eV and the PAW files Al_GW, N and O. The starting structure and the spin came from an earlier search over sites, shapes and spins, in r²SCAN and HSE06 in our DFT code. HSE06 relaxed it at that spin, aiming at forces under 0.05 eV/Å. Each method was then made self-consistent at that one structure and spin, from HSE06's orbitals. The contact term includes VASP's perturbative term for the core's polarisation at N and O, which VASP finds with a GGA's potential in every method. It leaves out the frozen core's polarisation at Al. The calculation is scalar-relativistic, with no spin–orbit coupling, and so has no g shift and no orbital term. It has no vibrations either. Nuclear spins, moments and abundances are from EasySpin's table, after Stone (IAEA INDC(NDS)-0658 and 0650).", "lab_check": "For nuclei other than transition-metal guests' own, the method passed its check against 73 measured couplings of 45 centres: HSE06's median error in a coupling's size was 7%, with 65 within 30%. DD-PBE0's was 7%, r²SCAN's 10% and PBEsol's 19%. HSE06's median error in 16 measured quadrupole couplings' sizes was 8%, and 58 of 71 centres had the point group of their source's model. Signs weren't checked, and many of the measured values were read from abstracts or from others' tables. Another 8 measured centres have no finished calculation.", "known_error": "In tests in HSE06 on a few centres, the largest coupling of the atom with the most spin changed by up to 7% in a cell twice as large (5 centres, in SiC, AlN, Si₃N₄ and HfO₂), by up to 3% with a higher cutoff and finer grids (9 centres), and by under 1% when relaxed further (10). In the first two of those tests, weaker couplings changed by up to 11% and 6%. All of those were at the Γ point. For five more centres in smaller cells of InGaZnO₄, In₂O₃ and ZnO, three of them at a mean-value point, the higher cutoff and finer grids changed none by over 4%. In narrower gaps the spin reaches further, and the errors are larger: for Se⁺ in Si, in PBEsol, 512 sites on a mesh changed the nearest Si's coupling by about 20%, and a weaker one by over a factor of two. Each PAW file was tested on a few small radicals or free ions, against all-electron X2C in PySCF in the same functional, with the coupling's operator by our own code. Each isotope below has VASP's error in a for the worst test with s-like spin, and for the worst with pure p or d spin, whose a comes from polarisation alone, where there was such a test. Those errors are percentages of the all-electron HSE06 value, and a positive one lies on the side away from zero. With p or d spin, much of r²SCAN's and PBEsol's difference from HSE06 in a is this error in the core's treatment, so b and the atoms' spins compare the functionals more fairly. The field gradients weren't tested in that way. Quadrupole couplings of B, Zn, Ga, Ge and In may be somewhat off. Searching 47 defects again, with three times the random moves, found a state that was over 0.1 eV lower at 5 of their 154 stable charges (3%), all in oxides.", "definitions": "Couplings are for H = S·A·I, with the state's whole spin S, and include the sign of the isotope's magnetic moment. The isotropic part a is the contact term. The axial part b is half of the dipolar principal value of largest size, so an axial tensor has a + 2b along its axis and a − b across it. At g = 2, 28.0 MHz splits a line by 1 mT. Vzz is the electric field gradient's principal value of largest size, and η is |Vxx − Vyy|/|Vzz|. In the methods other than HSE06, b and Vzz are from the principal values whose axes lie nearest to HSE06's. An atom's spin is the net spin, in electrons, of all the space that is nearer to it than to any other atom, so a vacancy's is shared among its neighbours. The parts by angular momentum are those within its PAW sphere, which misses much of a diffuse orbital and can take in some of a neighbour's. Places are in Å from the defect's middle. They and the axes are in the Cartesian frame of the primitive cell below. A small v is a vacancy.", "notes": ["The quadrupole coupling of Al may be somewhat too small, through its PAW file."], "structure_in_HSE06": {"in_words": "One N lies 0.37 Å from a 4-fold site of O, with 1 O at 1.31 Å and 3 Al at 1.87 to 2.04 Å. Of the host's other atoms, these have drawn apart: O–Al from 1.97 to 2.74 Å.", "atoms_as_element_x_y_z_spin": ["N 0.00 0.00 0.00 0.48", "O 0.66 -1.07 -0.40 0.37", "Al 1.07 1.18 -0.98 0.01", "Al -1.34 -0.35 1.33 0.00", "Al -1.42 -0.26 -1.43 0.03", "O -2.14 0.97 -0.07 0.03", "Al 1.20 -1.99 0.95 0.00", "O -0.63 1.16 2.15 0.01", "O -0.43 1.07 -2.29 0.01", "O -2.04 -1.58 -0.05 0.01"]}, "spin_on_all_atoms_by_element": {"HSE06": {"Al": 0.04, "N": 0.48, "O": 0.48}, "DD-PBE0": {"Al": 0.04, "N": 0.49, "O": 0.47}, "r²SCAN": {"Al": 0.04, "N": 0.47, "O": 0.49}, "PBEsol": {"Al": 0.05, "N": 0.44, "O": 0.51}}, "isotopes": {"¹⁴N": {"I": "1", "γ/2π_MHz/T": 3.078, "Q_barn": 0.02044, "natural_abundance_percent": 99.632, "tests_on_radicals": {"with s-like spin": {"all_electron_a_in_HSE06_MHz": 127, "VASP's_error_percent": {"HSE06": 2, "r²SCAN": 13, "PBEsol": 5}}, "with pure p spin": {"all_electron_a_in_HSE06_MHz": 26.2, "VASP's_error_percent": {"HSE06": 6, "r²SCAN": 67, "PBEsol": 22}}, "VASP's_error_in_b_in_HSE06_percent": 3}}, "¹⁷O": {"I": "5/2", "γ/2π_MHz/T": -5.774, "Q_barn": -0.0256, "natural_abundance_percent": 0.038, "tests_on_radicals": {"with s-like spin": {"all_electron_a_in_HSE06_MHz": -275, "VASP's_error_percent": {"HSE06": 3, "r²SCAN": 15, "PBEsol": 6}}, "with pure p spin": {"all_electron_a_in_HSE06_MHz": -58.8, "VASP's_error_percent": {"HSE06": 5, "r²SCAN": 69, "PBEsol": 19}}, "VASP's_error_in_b_in_HSE06_percent": 2}}, "²⁷Al": {"I": "5/2", "γ/2π_MHz/T": 11.103, "Q_barn": 0.1466, "natural_abundance_percent": 100.0, "tests_on_radicals": {"with s-like spin": {"all_electron_a_in_HSE06_MHz": 640, "VASP's_error_percent": {"HSE06": -1, "r²SCAN": -5, "PBEsol": 0}}, "with pure p spin": {"all_electron_a_in_HSE06_MHz": -118, "VASP's_error_percent": {"HSE06": 4, "r²SCAN": 11, "PBEsol": -4}}, "VASP's_error_in_b_in_HSE06_percent": 0}}}, "about_the_shells": "No symmetry was imposed on the runs. The approximate point group has those of the crystal's operations that keep the nearby atoms within 0.07 Å (0.2 Å in a flexible network, if its bonds match), and the main spins and their couplings within 15%, in HSE06 or on a mesh if one was run. Spins and tensors are averaged over it, since the supercell and its k-point often have less symmetry than the defect. Where they split like nuclei by more than that, the group found is too low. A shell is the nuclei of one element that lie about as far from the defect's middle and whose principal values match within about 5% of the largest, by symmetry or by chance. Its values are their mean, and its place, neighbours and axis are those of one of them. Only the defect's own atoms, those with the most spin and the most strongly coupled are given, and none that lies nearly as close to the defect's image in the next cell. The values are for one frozen structure, whose spin can be gathered on fewer atoms than ESR finds. A real centre that hops or tunnels between like distortions shows their average, and one on another of the host's sites may differ.", "approximate_point_group": "C1", "shells": [{"nucleus": "¹⁴N", "count": 1, "role": "the defect's own and the one with the most spin in HSE06", "place_Å": "0.00 0.00 0.00", "neighbours": "1 O at 1.31 Å and 3 Al at 1.87 to 2.04 Å", "spin_on_each_atom": {"HSE06": 0.479, "DD-PBE0": 0.489, "r²SCAN": 0.469, "PBEsol": 0.438}, "spin_in_its_sphere_in_HSE06": {"s": 0.011, "p": 0.33}, "isotropic_a_MHz": {"HSE06": 14.0, "DD-PBE0": 15.7, "r²SCAN": 26.5, "PBEsol": 8.41}, "core's_part_of_a_in_HSE06_MHz": -26.0, "axial_b_MHz": {"HSE06": 27.2, "DD-PBE0": 27.8, "r²SCAN": 27.1, "PBEsol": 24.3}, "principal_values_in_HSE06_MHz": [68.5, -13.7, -12.7], "axis_of_b_in_HSE06": "0.75 0.29 0.60", "quadrupole_coupling_eQVzz/h_MHz": {"HSE06": -6.0, "DD-PBE0": -6.08, "r²SCAN": -6.04, "PBEsol": -5.6}, "η_in_HSE06": 0.64}, {"nucleus": "¹⁷O", "count": 1, "place_Å": "0.66 -1.07 -0.40", "from_the_nearest_atom_with_the_most_spin_Å": 1.31, "neighbours": "1 N at 1.31 Å and 1 Al at 1.72 Å", "spin_on_each_atom": {"HSE06": 0.367, "DD-PBE0": 0.369, "r²SCAN": 0.361, "PBEsol": 0.355}, "spin_in_its_sphere_in_HSE06": {"s": 0.007, "p": 0.317}, "isotropic_a_MHz": {"HSE06": -38.3, "DD-PBE0": -43.2, "r²SCAN": -56.2, "PBEsol": -19.5}, "core's_part_of_a_in_HSE06_MHz": 55.9, "axial_b_MHz": {"HSE06": -68.3, "DD-PBE0": -69.0, "r²SCAN": -67.0, "PBEsol": -63.8}, "principal_values_in_HSE06_MHz": [-175, 30.5, 29.6], "axis_of_b_in_HSE06": "0.80 0.35 0.48", "quadrupole_coupling_eQVzz/h_MHz": {"HSE06": 11.1, "DD-PBE0": 11.2, "r²SCAN": 11.0, "PBEsol": 10.4}, "η_in_HSE06": 0.79}, {"nucleus": "²⁷Al", "count": 1, "place_Å": "-1.42 -0.26 -1.43", "from_the_nearest_atom_with_the_most_spin_Å": 2.04, "neighbours": "5 O at 1.80 to 2.00 Å and 1 N at 2.04 Å", "spin_on_each_atom": {"HSE06": 0.029, "DD-PBE0": 0.029, "r²SCAN": 0.029, "PBEsol": 0.031}, "spin_in_its_sphere_in_HSE06": {"s": 0.005, "p": 0.012, "d": 0.008}, "isotropic_a_MHz": {"HSE06": 46.9, "DD-PBE0": 45.8, "r²SCAN": 47.6, "PBEsol": 55.3}, "axial_b_MHz": {"HSE06": 7.1, "DD-PBE0": 7.13, "r²SCAN": 6.89, "PBEsol": 6.94}, "principal_values_in_HSE06_MHz": [61.1, 39.8, 39.7], "axis_of_b_in_HSE06": "0.73 0.04 0.68", "quadrupole_coupling_eQVzz/h_MHz": {"HSE06": -3.74, "DD-PBE0": -3.73, "r²SCAN": -3.67, "PBEsol": -3.86}, "η_in_HSE06": 0.36}, {"nucleus": "¹⁷O", "count": 1, "place_Å": "-2.14 0.97 -0.07", "from_the_nearest_atom_with_the_most_spin_Å": 2.35, "neighbours": "4 Al at 1.83 to 2.08 Å", "spin_on_each_atom": {"HSE06": 0.03, "DD-PBE0": 0.028, "r²SCAN": 0.033, "PBEsol": 0.037}, "spin_in_its_sphere_in_HSE06": {"s": 0.002, "p": 0.025}, "isotropic_a_MHz": {"HSE06": -16.2, "DD-PBE0": -16.4, "r²SCAN": -17.5, "PBEsol": -15.0}, "core's_part_of_a_in_HSE06_MHz": 4.02, "axial_b_MHz": {"HSE06": -5.5, "DD-PBE0": -5.29, "r²SCAN": -6.02, "PBEsol": -6.24}, "principal_values_in_HSE06_MHz": [-27.2, -10.7, -10.6], "axis_of_b_in_HSE06": "0.80 -0.56 -0.23", "quadrupole_coupling_eQVzz/h_MHz": {"HSE06": -2.19, "DD-PBE0": -2.21, "r²SCAN": -2.08, "PBEsol": -2.01}, "η_in_HSE06": 0.95}, {"nucleus": "¹⁷O", "count": 1, "place_Å": "2.83 -1.70 0.04", "from_the_nearest_atom_with_the_most_spin_Å": 3.3, "neighbours": "4 Al at 1.81 to 2.04 Å", "spin_on_each_atom": {"HSE06": 0.026, "DD-PBE0": 0.024, "r²SCAN": 0.032, "PBEsol": 0.038}, "spin_in_its_sphere_in_HSE06": {"s": 0.002, "p": 0.022}, "isotropic_a_MHz": {"HSE06": -12.9, "DD-PBE0": -12.9, "r²SCAN": -14.8, "PBEsol": -12.8}, "core's_part_of_a_in_HSE06_MHz": 3.69, "axial_b_MHz": {"HSE06": -4.94, "DD-PBE0": -4.57, "r²SCAN": -5.85, "PBEsol": -6.62}, "principal_values_in_HSE06_MHz": [-22.8, -8.02, -7.97], "axis_of_b_in_HSE06": "0.94 -0.32 0.15", "quadrupole_coupling_eQVzz/h_MHz": {"HSE06": 3.41, "DD-PBE0": 3.47, "r²SCAN": 3.24, "PBEsol": 3.0}, "η_in_HSE06": 0.08}, {"nucleus": "²⁷Al", "count": 1, "place_Å": "1.20 -1.99 0.95", "from_the_nearest_atom_with_the_most_spin_Å": 2.51, "neighbours": "6 O at 1.72 to 1.98 Å", "spin_on_each_atom": {"HSE06": 0.004, "DD-PBE0": 0.004, "r²SCAN": 0.004, "PBEsol": 0.005}, "spin_in_its_sphere_in_HSE06": {"s": 0.001, "p": 0.002, "d": 0.003}, "isotropic_a_MHz": {"HSE06": 12.6, "DD-PBE0": 12.3, "r²SCAN": 12.1, "PBEsol": 13.8}, "axial_b_MHz": {"HSE06": 3.09, "DD-PBE0": 3.11, "r²SCAN": 2.97, "PBEsol": 2.92}, "principal_values_in_HSE06_MHz": [18.8, 9.71, 9.23], "axis_of_b_in_HSE06": "-0.22 0.71 -0.67", "quadrupole_coupling_eQVzz/h_MHz": {"HSE06": -15.5, "DD-PBE0": -15.6, "r²SCAN": -15.2, "PBEsol": -15.4}, "η_in_HSE06": 0.27}, {"nucleus": "²⁷Al", "count": 1, "place_Å": "-1.34 -0.35 1.33", "from_the_nearest_atom_with_the_most_spin_Å": 1.92, "neighbours": "5 O at 1.83 to 2.08 Å and 1 N at 1.92 Å", "spin_on_each_atom": {"HSE06": -0.002, "DD-PBE0": -0.003, "r²SCAN": -0.003, "PBEsol": -0.001}, "spin_in_its_sphere_in_HSE06": {"s": -0.002, "p": -0.003}, "isotropic_a_MHz": {"HSE06": -17.2, "DD-PBE0": -18.2, "r²SCAN": -18.6, "PBEsol": -15.0}, "axial_b_MHz": {"HSE06": 0.69, "DD-PBE0": 0.65, "r²SCAN": 0.61, "PBEsol": 0.78}, "principal_values_in_HSE06_MHz": [-18.0, -17.9, -15.8], "axis_of_b_in_HSE06": "-0.47 0.01 0.88", "quadrupole_coupling_eQVzz/h_MHz": {"HSE06": -9.29, "DD-PBE0": -9.32, "r²SCAN": -9.11, "PBEsol": -9.21}, "η_in_HSE06": 0.55}, {"nucleus": "¹⁷O", "count": 1, "place_Å": "-0.63 1.16 2.15", "from_the_nearest_atom_with_the_most_spin_Å": 2.52, "neighbours": "4 Al at 1.86 to 1.99 Å", "spin_on_each_atom": {"HSE06": 0.009, "DD-PBE0": 0.009, "r²SCAN": 0.011, "PBEsol": 0.012}, "spin_in_its_sphere_in_HSE06": {"s": 0.001, "p": 0.007}, "isotropic_a_MHz": {"HSE06": -4.6, "DD-PBE0": -4.71, "r²SCAN": -4.87, "PBEsol": -4.21}, "core's_part_of_a_in_HSE06_MHz": 1.18, "axial_b_MHz": {"HSE06": -1.87, "DD-PBE0": -1.82, "r²SCAN": -2.09, "PBEsol": -2.08}, "principal_values_in_HSE06_MHz": [-8.34, -2.75, -2.71], "axis_of_b_in_HSE06": "-0.52 0.37 0.77", "quadrupole_coupling_eQVzz/h_MHz": {"HSE06": 2.19, "DD-PBE0": 2.19, "r²SCAN": 2.07, "PBEsol": 2.02}, "η_in_HSE06": 0.55}], "agreement_between_methods": {"about": "Each is against HSE06. The overlap is 1 − Σ|s − s′|/Σ(|s| + |s′|) over all atoms, and is 1 where their spins are the same. The counts and the mean are over the shells above that have a principal value of 5 MHz or more in HSE06, and the mean is of the changes' sizes, in the principal value whose axis lies nearest to that of HSE06's largest.", "DD-PBE0": {"overlap_of_the_atoms'_spins": 0.99, "shells_with_the_same_sign_of_a": "8 of 8", "same_strongest_shell": true, "mean_change_in_the_largest_principal_value_percent": 2}, "r²SCAN": {"overlap_of_the_atoms'_spins": 0.98, "shells_with_the_same_sign_of_a": "8 of 8", "same_strongest_shell": true, "mean_change_in_the_largest_principal_value_percent": 9}, "PBEsol": {"overlap_of_the_atoms'_spins": 0.95, "shells_with_the_same_sign_of_a": "8 of 8", "same_strongest_shell": true, "mean_change_in_the_largest_principal_value_percent": 10}}, "host_crystal": {"space_group": "R-3c", "primitive_cell_Å": ["-4.7596 0.0000 0.0000", "2.3798 -4.1219 0.0000", "-2.3798 1.3740 4.3321"], "supercell_matrix": [[-2, -3, -1], [0, 2, -1], [3, 0, -1]], "nearest_image_Å": 12.7}, "run_times": ["a rough start in PBEsol or PBEsol+U, an HSE06 relaxation, and the couplings in HSE06 and then in the three other methods, in VASP (191 atoms): 5,700 s on 16 vCPUs (AMD EPYC)."]}